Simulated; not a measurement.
{"step": "MoBr4* + SiCl3* → MoBr3* + SiBrCl3*", "face": "hexagonal MoSi₂(10-11)", "about": "Part of a network of reactions for the thermal atomic layer deposition of MoSi2 on itself. The slab was cut from the crystal at rev-vdW-DF2's lattice (a = 4.612, c = 6.600 Å), and is 6.8 Å thick, with its lowest 45% of atoms held and Si outermost. In rev-vdW-DF2 it had the lowest surface energy, by only 0.7%, of 24 endings of 6 low-index faces that aren't polar, each in its smallest cell, at chemical potentials midway between those of the film's equilibria with its two neighbouring solids. In rev-vdW-DF2's tests of this slab with Cl, CO and an adatom, a finer k-mesh than the energies' moved an energy of adsorption by up to 0.02 eV (1.5%), a wider cell (where the site was the same) by 0.02 eV (1.3%), and more held layers by 0.03 eV (2.0%), where the percentages are of those energies' mean size. The solid MoSi2 of a cycle's reactions is the usual form, against which this one's static energy is +0.028 eV an atom in rev-vdW-DF2. The film is taken to be this form of the crystal, though it may grow in another, or be amorphous.", "method": "Plane-wave PAW DFT in our DFT code. rev-vdW-DF2 made the structures and vibrations, from starts that learned potentials proposed, and r²SCAN+rVV10, optB88-vdW and RPBE are single points on those structures. optB88-vdW is close kin to rev-vdW-DF2, so their agreement shows little, and RPBE has no dispersion, so it binds large fragments too weakly. A star marks what is adsorbed. Each fragment is alone in its cell on a clean face, where a film that grows is crowded and rough. Energies are electronic, with no zero-point energy unless they say so. The slab is Mo18Si42, with its lowest 27 atoms held, in a cell of 1.07 nm² by 25 Å, with a dipole correction. Its k-mesh is 2×2 shifted for structures and 3×3 for energies, which are extrapolated from a Gaussian smearing of 0.2 eV. Each energy had a search for lower electronic states. rev-vdW-DF2's also tested for a magnet, and the other methods have spin only where it found one. Wavenumbers are with the slab held still, so by the reduced mass the stretch of a bond to one of its atoms is too low, by up to about half where that atom is much the lighter. Reactants and products are each at their lowest found, and apart, from runs that aren't among those timed here. For a metal complex that any cycle doses, a whole silane, H2, O2, O3 and N2O, that is only among the forms in which it lands from the gas. Atoms count as bonded within 1.22 times the sum of their covalent radii plus 0.1 Å, and hollows of different stacking aren't told apart.", "search": "The learned potential PET-MAD began 36 scans and 80 guesses with the bonds half made, and refined the lowest, which it also tried at 24 other places. Another learned potential climbed from 32 copies of the lowest tops. DFT tried 1 of the lowest paths, and a lower one may exist. Moves between sites and conformers are taken to be faster than the step. One calculator jumped between all these structures, which is the likely cause of any warning on its trajectory's energy.", "known_errors": ["Against 15 barriers of small molecules on Ru, Rh, Ir and NiAl, derived from measurements (three are those of functionals that match molecular beams, one of them RPBE), the mean absolute error was 0.41 eV (46% of the mean size) in rev-vdW-DF2, 0.50 (55%) in r²SCAN+rVV10, 0.35 (39%) in optB88-vdW and 0.16 (18%) in RPBE. On average rev-vdW-DF2 put the 7 from the gas 0.56 eV (77%) too low, the 5 splittings on the surface 0.29 eV (31%) too low and the 3 recombinations 0.28 eV (22%) too high. In rev-vdW-DF2, 29 differences between them of over 0.2 eV (0.87 on average) were 58% off, and 86% had the right sign. So rev-vdW-DF2 missed our pass mark (0.2 eV and 25%, with differences under 50% off and 85% right in sign). RPBE met it. Trends between faces are barely tested. No measured case had a halogen, a precursor or a large ligand, or was on Mo or a silicide.", "In all 26 whole reactions that were checked against tabulated enthalpies (of metal halides, carbonyls and RuO₄), all four methods put the way from the gaseous precursor to the film too far uphill, by a mean 1.6 to 1.9 eV a molecule (47% to 57% of the mean size). Their spread doesn't show this error, and how it's shared among the steps is unknown.", "A random 162 steps were searched again on PET-MAD alone, about three times as hard and from another seed. In rev-vdW-DF2 its top was over 0.1 eV lower (about 14% of a typical barrier) in 24, and that much higher in 11. Only 10 of the lower ones were converged saddles that lead to the products, and those were at most 0.5 eV lower.", "As a test of the program alone, VASP made r²SCAN+rVV10 single points on the same structures for 1099 steps of smaller fragments without spin. Its barriers differed from our DFT code's by a mean 0.004 eV (0.6% of their mean size), and by at most 0.03."], "outcome": "The top is a saddle that was converged on DFT's forces, with a negative curvature along its mode. DFT relaxations from its two sides gave the structures before and after it. Those could stop at 0.05 eV/Å, so either may be a shelf and no true minimum.", "top_above_the_reactants_eV": {"r²SCAN+rVV10": 1.99, "optB88-vdW": 1.71, "RPBE": 1.78}, "reaction_energy_eV": {"rev-vdW-DF2": 0.4, "r²SCAN+rVV10": 0.41, "optB88-vdW": 0.28, "RPBE": -0.11, "range": "0.52 eV, 173% of their mean size (0.13 eV without RPBE)", "signs": "differ, but only by RPBE's"}, "rates": {"about": "By transition-state theory, at kT/h over the highest in free energy of the top and the two sides, with no tunnelling, diffusion or count of equivalent paths. Where two fragments meet, a constant is per site, and is to be multiplied by both coverages. The adsorbate's atoms vibrate harmonically on a rigid slab, with imaginary modes and those under 50 cm⁻¹ raised to that, which understates the entropy of what is loosely bound.", "°C": [200, 300, 400], "forward": {"rev-vdW-DF2_zero_point_change_to_the_top_eV": -0.02, "rev-vdW-DF2_prefactor_over_the_top_at_300_°C_per_s": "4.4e+12", "log10_rate_constant_per_s": {"rev-vdW-DF2": [-6.4, -3.1, -0.7], "r²SCAN+rVV10": [-8.3, -4.7, -2.1], "optB88-vdW": [-5.4, -2.2, 0.0], "RPBE": [-6.1, -2.8, -0.5], "range": [2.9, 2.5, 2.1], "range_without_RPBE": [2.9, 2.5, 2.1]}}, "backward": {"rev-vdW-DF2_zero_point_change_to_the_top_eV": -0.03, "rev-vdW-DF2_prefactor_over_the_top_at_300_°C_per_s": "1.7e+12", "log10_rate_constant_per_s": {"rev-vdW-DF2": [-2.4, 0.1, 2.0], "r²SCAN+rVV10": [-4.3, -1.4, 0.7], "optB88-vdW": [-2.7, -0.1, 1.8], "RPBE": [-7.6, -4.1, -1.6], "range": [5.2, 4.2, 3.6], "range_without_RPBE": [1.9, 1.5, 1.3]}}}, "in_rev-vdW-DF2": {"apart": {"MoBr4*": "Mo to 1 Mo and 3 Si; Br to 1 Mo; Br to 2 Si (×2)", "SiCl3*": "Si to 1 Si", "MoBr3*": "Mo to 2 Mo and 3 Si; Br to 1 Mo and 2 Si; Br to 1 Si", "SiBrCl3*": "no bond to the slab"}, "along_the_path": {"before": {"eV_against_the_top_on_the_structures_mesh": -1.26, "parting_Mo1–Br2_Å": 2.49, "forming_Br2–Si7_Å": 4.35, "bonded": "Mo to 2 Mo and 2 Si; Br to 1 Si (×2); Br to 1 Mo and 1 Si; Si to 1 Si"}, "top": {"eV_against_the_top_on_the_structures_mesh": 0.0, "parting_Mo1–Br2_Å": 2.59, "forming_Br2–Si7_Å": 2.55, "bonded": "Mo to 2 Mo and 2 Si; Br to 1 Si (×2); Br to 1 Mo and 1 Si"}, "after": {"eV_against_the_top_on_the_structures_mesh": -1.38, "parting_Mo1–Br2_Å": 5.21, "forming_Br2–Si7_Å": 2.2, "bonded": "Mo to 2 Mo and 3 Si; Br to 1 Mo and 1 Si; Br to 1 Si"}}, "at_the_top": {"bonds_to_the_slab_Å": {"Mo1–Si(s)": [2.41, 2.44], "Mo1–Mo(s)": [3.0, 3.44], "Br3–Si(s)": [2.89], "Br4–Si(s)": [2.63], "Br4–Mo(s)": [2.73], "Br5–Si(s)": [2.4]}, "own_bonds_Å": {"Mo1–Br2": 2.59, "Mo1–Br3": 2.54, "Mo1–Br4": 2.78, "Mo1–Br5": 2.7, "Br2–Si7": 2.55, "Cl6–Si7": 2.12, "Si7–Cl8": 2.08, "Si7–Cl9": 2.08}, "bader_charge_e": -1.03, "bader_charges_e": {"Mo1": 0.75, "Br2": -0.39, "Br3": -0.42, "Br4": -0.48, "Br5": -0.54, "Cl6": -0.7, "Si7": 2.17, "Cl8": -0.72, "Cl9": -0.7}, "work_function_eV": {"clean": 5.07, "with_it": 5.35}, "d_band_centre_of_the_bonded_atoms_when_clean_eV": -0.19, "moment_of_the_cell_μB": 0.47, "largest_move_of_a_slab_atom_Å": 0.92, "wavenumbers_cm-1": "62i 18 35 41 45 47 68 72 82 93 98 105 108 116 121 137 146 150 163 179 191 205 232 232 398 474 516", "structure_Å": "Mo1 0.00 0.00 1.17; Br2 1.01 -1.12 3.28; Br3 1.09 2.08 2.15; Br4 -2.41 1.37 1.38; Br5 -1.80 -1.94 1.74; Cl6 4.50 -3.84 2.83; Si7 3.35 -2.12 3.28; Cl8 4.58 -0.45 3.12; Cl9 3.11 -2.45 5.32; Mo(s) -0.25 -0.93 -1.67; Mo(s) -1.60 1.97 -1.15; Si(s) 0.86 1.34 -0.64; Si(s) 1.82 -1.21 0.09; Si(s) -4.56 0.37 0.25; Si(s) -2.40 -2.20 -0.57"}}, "notes": ["SiBrCl3* is taken as it lands from the gas, with no full bond from its Si to the slab. A form with one may be much lower, and may be the one in which it lands on another face."], "doubts": ["Some of these results are doubtful; see the notes after them."], "notes_on_the_results": {"doubts": ["MoBr4* moves an atom of the slab by 1.02 Å, so it doesn't simply lie on the face as that was cut.", "MoBr3* moves an atom of the slab by 1.16 Å, so it doesn't simply lie on the face as that was cut.", "The top moves an atom of the slab by 0.92 Å, so it doesn't simply lie on the face as that was cut."]}, "run_times": ["a search for a fragment's poses with the learned potential PET-MAD (65 atoms): 690 s on 16 vCPUs (AMD EPYC).", "a search for a step's saddles with the learned potential PET-MAD (69 atoms): 2,469 s on 16 vCPUs (AMD EPYC).", "rev-vdW-DF2 search for a saddle and its ends in our DFT code, with the learned potential PET-MAD choosing the steps (69 atoms): 1,212 s on 16 vCPUs (Intel Xeon).", "rev-vdW-DF2 relaxation of a slab in our DFT code (60 atoms): 35 s on 16 vCPUs (Intel Xeon).", "rev-vdW-DF2 single point on a slab in our DFT code, with a search for lower electronic states, 3 runs (60 to 69 atoms): 21 to 210 s each on 16 vCPUs (AMD EPYC, Intel Xeon).", "r²SCAN+rVV10 single point on a slab in our DFT code, with a search for lower electronic states, 2 runs (60 to 69 atoms): 94 to 328 s each on 16 vCPUs (Intel Xeon).", "optB88-vdW single point on a slab in our DFT code, with a search for lower electronic states, 2 runs (60 to 69 atoms): 38 to 140 s each on 16 vCPUs (AMD EPYC, Intel Xeon).", "RPBE single point on a slab in our DFT code, with a search for lower electronic states, 2 runs (60 to 69 atoms): 33 to 99 s each on 16 vCPUs (Intel Xeon).", "searches for saddles and their ends with a learned potential, and not DFT (69 atoms): 29 s on one shared H100.", "rev-vdW-DF2 force constants of an adsorbate by finite differences in our DFT code, 2 runs (69 atoms): 386 to 683 s each on 16 vCPUs (AMD EPYC, Intel Xeon)."]}